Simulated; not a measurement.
{"formula": "Pd5Pt4Ge4", "space_group": "I4/m", "property": "Bader charges", "method": {"name": "r²SCAN, with Bader's analysis of the density", "program": "our DFT code", "known_error": "In our tests on over 100 crystals, our DFT code's and VASP's mean charges of an element differed by 0.01 e in the median, and by about 0.3 e at most, in perchlorates, where our DFT code's match a calculation with all the electrons."}, "notes": ["Sites are numbered by element in the order of the structure's list, and are given only where an element's atoms differ by 0.05 e or more.", "A Bader charge is not an oxidation state: in a salt it's usually smaller, and in an alloy it also counts how the atoms share the space.", "Our own script averages the atoms' charges, and gives any maximum of the density on a bond between two like atoms of a non-metal or metalloid to those atoms.", "Electrons between the atoms, as in an electride, count as an atom's unless the density has a maximum there.", "The values leave out spin–orbit coupling."], "values": {"mean_charges_e": {"Pd": -0.12, "Pt": -0.46, "Ge": 0.61}, "charges_of_unlike_sites_e": {"Pd1": -0.28, "Pd2": -0.08}, "mean_basin_volumes_Å3": {"Pd": 16.1, "Pt": 17.3, "Ge": 12.3}}, "structure": {"cell": {"a": 10.044, "c": 3.941}, "sites": [["Pd", "2a", 0, 0, 0], ["Pd", "8h", 0.311, 0.3809, 0], ["Pt", "8h", 0.1103, 0.5984, 0], ["Ge", "8h", 0.0798, 0.2398, 0]], "relaxed_in": "r²SCAN", "starting_structure": "a calculated one from the Alexandria database"}, "ground_state": {"method": "r²SCAN", "program": "our DFT code", "energy_above_hull_meV_per_atom": 51, "magnetic_order": "none"}, "run_times": {"this_property": ["Our DFT code, r²SCAN single point with Bader charges (13 atoms, 648 k-points): 26 s on 16 vCPUs (Intel Xeon)."]}}